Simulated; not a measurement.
{"what": "Modifying a surface, as before an etch: added I, on bare W(110)", "coverage": "1 I atom in the cell, which is 1.2 per nm², or 1/12 for each (1×1) cell of the unreconstructed face", "series": "The coverage changes, through 1, 3, 4, 6 and 9 in the cell.", "method": "Plane-wave PAW DFT in our DFT code, with a smooth cutoff centred on 570 eV, a shifted 4×4 mesh, a dipole correction, and Gaussian smearing of 0.2 eV, extrapolated to zero. Slabs and gases were relaxed in r²SCAN+rVV10. RPBE and rev-vdW-DF2 are single points on the r²SCAN+rVV10 structures and lattice, and of those only rev-vdW-DF2 has dispersion. The cell keeps the untreated lattice, so a modified layer can be strained. Energies have no zero-point, thermal or spin–orbit terms, and none is a barrier. Each slab's energy had a search for lower electronic states, spin-polarised ones included. Each gas is the lowest of a few shapes, in each functional's own lowest spin, which needn't be the measured ground state.", "starting_surface": "W₆₀, over 84.8 Å². The slab was cut from the bulk crystal, with 5 atomic layers. The lowest 2 are held at the bulk's places.", "search": "Basin hopping with short anneals, on the learned potentials PET-MAD-XS and PET-MAD-S (1.6), which have no spin, tried 7,206 structures, with the added atoms on the surface, in its bonds and beneath it. The lowest structures with other added elements were also tried here, first on a learned potential. The surface's own atoms could move, but none was added or lost. A structure didn't count if a molecule had come off, if two like added atoms had bonded, if one lay among the held atoms, or if it stood over 6 Å above the starting top. DFT calculated 3 of them and relaxed 2, with PET-MAD-S choosing the optimiser's steps. DFT ranked them without spin, apart from the few that had a search for lower states. The lowest in this cell needn't be the real surface's form, nor one that it can reach.", "known_errors": "This kind's check against measurements passed for structures, and missed for energies and levels. In r²SCAN+rVV10, 25 bond lengths of adatoms on metals, Si and Ge were off by a mean 1.3% (0.03 Å), and the commonest site was right in all 30 layers, though for I on Ni(100) the lowest structure was a rebuilt one, and not the measured overlayer. It overbound H, O, Cl and I on metals by a mean 12% of the bond to the free atom (0.41 eV in 14 cases, against a mark of 8%), and by 28% in the four with a halogen. On those 14, rev-vdW-DF2 erred by 12% and RPBE by 5%. They take the lowest calculated coverage, which can be below the measured one. In r²SCAN+rVV10, eight changes of a work function, ionisation energy or electron affinity were off by a mean 38% (0.51 eV, against a mark of 25%), and 11 of 12 measured signs were right. The largest error was 87% (2.6 eV), for O on diamond, where the search found a rebuilt layer that the real surface needn't have. Against nine measured enthalpies of reactions among main-group gases, the bare electronic energies were off by a mean 2% (0.16 eV) in r²SCAN+rVV10, 8% in RPBE, 5% in rev-vdW-DF2 and 2% in HSE06. Against four of tungsten's fluorides, which also lack spin–orbit coupling, r²SCAN+rVV10 overbound by a mean 7% (0.9 eV). Removal energies haven't been checked against measurements, and aren't etch rates. They can jump by several eV between coverages, with how well the hole heals. Of about 1,600 whose remaining atoms another calculation also reached, a fifth were over 10% lower with the rest in its lowest known form. RPBE's removal energies can be far below the others'. In one test each on Si, TiN and HfO₂, relaxing the slabs in RPBE at its own volume raised them by 1, 5 and 19% (up to 0.65 eV), which closed under a fifth of that difference. A second search, twice as hard and from another seed, ended over 0.05 eV a cell above or below the first in 3 of 78 plain overlayers, and in 33 of 76 rebuilt layers. Those 33 differed by a median 3% of the mean reaction energy (0.04 eV), and four by over 10%. On the same structures and one k-point, VASP differed from our DFT code by a mean 0.7% in both 173 reaction energies (0.01 eV) and 100 removal energies (0.03 eV).", "lowest_structure_in_r²SCAN+rVV10": "The added atoms lie on the surface, and break none of its back bonds.", "reaction_energies_eV (negative is downhill)": [{"reaction": "1/2 I₂(g) → I(surface)", "mean_from_the_starting_surface": {"r²SCAN+rVV10": -2.75, "RPBE": -1.96, "rev-vdW-DF2": -2.49}, "methods_on_its_sign": "they agree"}, {"reaction": "I(g) → I(surface)", "mean_from_the_starting_surface": {"r²SCAN+rVV10": -3.8, "RPBE": -2.96, "rev-vdW-DF2": -3.6}, "methods_on_its_sign": "they agree"}, {"reaction": "HI(g) → I(surface) + 1/2 H₂(g)", "mean_from_the_starting_surface": {"r²SCAN+rVV10": -2.71, "RPBE": -1.93, "rev-vdW-DF2": -2.48}, "methods_on_its_sign": "they agree"}], "taking_off_an_atom": {"about": "The energy to take one atom of the surface into the gas, alone or with ligands from within 5 Å. PET-MAD-S ranked up to 12 unlike atoms that have enough within that reach, mostly with only their own and the nearest others, and DFT relaxed what the easiest of those left behind. That had no further search, so each value is an upper bound on its reaction's energy in this cell. A lone atom was taken from a modified site. Bonds and moves are net changes, since a like atom can drop into the hole. Only these products were tried.", "from_this_surface": [{"leaves_as": "W(g)", "its_unpaired_electrons_in_r²SCAN+rVV10": 6, "energy_eV": {"r²SCAN+rVV10": 9.82, "RPBE": 8.97, "rev-vdW-DF2": 10.05}, "methods_on_the_sign": "they agree", "bonds_cut": {"W–W": 6, "W–I": 1}, "net_bonds_gained_by_the_rest": {"W–I": 1}, "atoms_tried": 1, "largest_move_of_the_rest_Å": 1.07}], "from_the_starting_surface": [{"leaves_as": "W(g)", "its_unpaired_electrons_in_r²SCAN+rVV10": 6, "energy_eV": {"r²SCAN+rVV10": 10.45, "RPBE": 9.5, "rev-vdW-DF2": 10.59}, "methods_on_the_sign": "they agree", "bonds_cut": {"W–W": 6}, "atoms_tried": 1, "largest_move_of_the_rest_Å": 0.06}]}, "the_modified_layer": {"about": "All in r²SCAN+rVV10, as means over each group. For the surface's own atoms, two numbers are the values before and after the modification. Bonds are judged by distance. A back bond joins two of the starting surface's atoms, other than H and terminal groups, and counts as broken once it's 25% longer or another atom has gone into it. ICOHP (more negative for a stronger covalent bond, and not a bond energy) and the bond order ICOBI come from our DFT code's own, still provisional projection, and compare only between bonds of the same elements. Bader's charges are left out where their basins are in doubt. Löwdin's depend on the projection, and show only trends.", "added_atoms": [{"atoms": "1 I, bonded to 3 W", "height_over_those_Å": 2.27, "Bader_charge_e": -0.41, "Löwdin_charge_e": 0.05, "I–W": {"length_Å": 2.848, "ICOHP_eV": -1.98, "ICOBI": 0.35}}], "lowest_and_highest_added_atom_over_the_starting_top_Å": [2.31, 2.31], "mean_distance_to_the_nearest_like_added_atom_Å": {"I": 8.94}, "the_surface's_atoms": [{"atoms": "3 W, bonded to 1 I of the added atoms", "rise_Å": 0.03, "Bader_charge_e": [-0.07, 0.05], "change_of_Löwdin_charge_e": -0.02, "back_bonds_an_atom": {"before": 6.0, "kept": 6.0}, "kept_back_bonds": {"to": "W", "length_Å": [2.718, 2.741], "ICOHP_eV": [-2.6, -2.46], "ICOBI": [0.621, 0.58]}}], "broken_back_bonds_in_the_cell": 0}, "levels_eV": {"work_function_before_and_after": {"r²SCAN+rVV10": [4.93, 4.5], "RPBE": [4.64, 4.25], "rev-vdW-DF2": [5.0, 4.58]}, "its_change": {"r²SCAN+rVV10": -0.43, "RPBE": -0.4, "rev-vdW-DF2": -0.42}}, "other_structures": {"others_that_r²SCAN+rVV10_relaxed_to_within_0.01_to_0.2_eV_a_cell": 0}, "structure": {"about": "Relaxed in r²SCAN+rVV10, in Cartesian Å, and without its 36 deepest atoms.", "cell": [[10.485, 0.0, 0.0], [-3.813, 8.088, 0.0], [0.0, 0.0, 28.0]], "added": ["I 4.06 6.23 13.18"], "others": ["W 4.79 4.67 10.92", "W 5.26 7.45 10.90", "W 2.35 6.07 10.90", "W 6.65 0.72 10.89", "W 4.28 2.02 10.88", "W 7.15 3.38 10.88", "W 9.53 2.02 10.87", "W 0.00 7.42 10.87", "W 1.90 3.36 10.86", "W -0.47 4.72 10.86", "W -2.85 6.06 10.86", "W 1.43 0.67 10.86", "W 3.81 6.74 8.72", "W 3.33 4.05 8.72", "W 6.19 5.40 8.72", "W 8.11 1.34 8.72", "W 1.43 8.08 8.72", "W 5.72 2.70 8.72", "W 0.48 2.70 8.71", "W -1.43 6.74 8.71", "W 2.86 1.35 8.70", "W 8.57 4.04 8.70", "W 0.01 0.01 8.69", "W 0.94 5.39 8.69"]}, "run_times": ["r²SCAN+rVV10 relaxation of the starting surface in our DFT code, with other functionals' single points (60 atoms): 1,754 s on 16 vCPUs (AMD EPYC).", "r²SCAN+rVV10 relaxations of a gas in our DFT code, with other functionals' single points, 5 runs (1 to 2 atoms): 29 to 745 s each on 8 vCPUs (AMD EPYC).", "relaxations with the treatment undone, on the learned potential PET-MAD-S (1.6): 19 s on 32 vCPUs (Intel Xeon).", "r²SCAN+rVV10 relaxations of the surfaces that products leave behind, in our DFT code, with other functionals' single points, 2 runs (59 to 60 atoms): 633 to 1,188 s each on 32 vCPUs (AMD EPYC).", "basin hopping on the learned potentials PET-MAD-XS and PET-MAD-S (1.6), 2 runs (61 atoms): 430 to 449 s each on 16 vCPUs (Intel Xeon).", "r²SCAN+rVV10 relaxations of a coverage's candidates in our DFT code, with other functionals' single points (61 atoms): 3,370 s on 32 vCPUs (Intel Xeon).", "relaxations with a learned potential, and not DFT (61 atoms): 1 s on one shared H100."]}